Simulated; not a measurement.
{"material": "amorphous Ge₃₀Nb₂₆Ta₂₄Hf₂₀ oxide", "nominal_atomic_percent": {"Ge": 9.23, "Hf": 6.15, "Nb": 8.0, "O": 69.23, "Ta": 7.38}, "how_its_cells_were_made": "The learned potential PET-MAD-S 1.6 cooled 6 melts of about 101 atoms (starting temperature 3300 to 3700 K) at 73 to 81 K/ps, with its pressure corrected to DFT's, to 45% of their starting temperature, and then to 300 K in a few ps. VASP, in r²SCAN+rVV10 without spin, then relaxed each glass's atoms and volume at 0 K. Springs kept the hot anions from pairing. So fast a quench leaves more disorder than a real glass has, and the composition may really crystallise or unmix.", "cell": "Number 5 of 6. One cell's values scatter about the glass's.", "atoms_in_the_cell": {"Ge": 9, "Hf": 6, "Nb": 8, "O": 70, "Ta": 8}, "structure": {"method": "A learned potential's quench, last relaxed in r²SCAN+rVV10 by our DFT code.", "cubic_cell_side_angstrom": 11.306, "positions_angstrom": {"Ge": [[9.67, 9.45, 7.89], [2.11, 0.06, 8.79], [10.41, 8.19, 0.93], [3.79, 0.89, 1.53], [5.17, 9.63, 5.98], [4.0, 2.37, 10.08], [6.46, 3.15, 8.21], [9.66, 3.46, 10.73], [7.44, 8.15, 0.32]], "Hf": [[1.3, 8.57, 7.1], [4.34, 9.3, 1.29], [8.97, 6.94, 6.06], [2.22, 4.28, 5.85], [10.19, 3.72, 7.71], [5.25, 6.01, 6.51]], "Nb": [[7.08, 4.96, 1.0], [3.6, 5.99, 1.03], [8.37, 10.36, 4.96], [8.27, 4.35, 4.44], [3.15, 0.83, 4.69], [8.87, 0.85, 8.93], [6.0, 10.08, 9.36], [3.46, 7.56, 4.15]], "O": [[6.26, 4.75, 7.68], [9.64, 4.84, 9.52], [10.18, 1.5, 7.58], [4.15, 2.23, 0.51], [1.45, 1.94, 0.46], [11.17, 10.12, 7.01], [10.9, 0.81, 2.01], [1.51, 1.01, 7.46], [7.29, 5.98, 5.61], [8.58, 8.11, 7.6], [0.86, 0.03, 10.06], [1.16, 5.47, 9.96], [3.92, 10.83, 5.89], [3.08, 7.77, 0.78], [3.72, 5.74, 5.24], [6.45, 10.66, 5.3], [8.04, 3.59, 0.17], [6.0, 8.26, 1.25], [8.8, 8.86, 1.09], [11.16, 7.63, 5.55], [8.58, 8.56, 4.85], [3.53, 4.48, 7.44], [11.27, 3.08, 9.65], [7.24, 8.87, 10.03], [5.84, 1.94, 7.06], [10.45, 7.18, 10.82], [5.27, 4.83, 0.93], [3.61, 0.82, 9.34], [5.51, 9.51, 7.69], [7.0, 0.38, 9.27], [2.62, 8.29, 5.72], [2.61, 10.85, 0.96], [10.69, 7.16, 2.28], [4.2, 6.35, 2.78], [5.12, 11.14, 1.69], [8.62, 10.65, 6.94], [2.76, 3.58, 9.81], [1.51, 6.72, 8.0], [4.01, 9.13, 3.3], [10.98, 8.25, 8.51], [2.15, 4.8, 1.08], [6.54, 3.47, 4.77], [3.95, 5.93, 10.4], [5.59, 2.92, 9.69], [9.53, 10.45, 9.35], [1.05, 5.07, 4.4], [9.4, 1.64, 10.51], [10.17, 5.86, 7.45], [9.08, 3.82, 6.01], [1.74, 7.47, 3.41], [4.7, 9.88, 10.58], [2.76, 1.26, 2.88], [10.24, 11.01, 4.82], [9.63, 5.8, 4.37], [7.67, 6.44, 0.03], [7.53, 5.2, 2.74], [0.72, 3.91, 7.04], [11.02, 1.98, 4.87], [8.16, 2.76, 8.42], [8.47, 11.15, 3.17], [2.37, 9.74, 8.29], [5.23, 7.96, 5.46], [10.77, 3.97, 0.71], [8.19, 1.29, 5.15], [5.01, 1.22, 4.11], [2.86, 2.49, 5.43], [1.5, 11.25, 5.01], [9.01, 2.97, 3.28], [4.23, 6.87, 7.98], [0.13, 9.61, 0.85]], "Ta": [[1.15, 3.66, 11.11], [0.12, 6.62, 3.98], [6.38, 1.67, 5.28], [3.0, 5.67, 8.83], [0.82, 0.06, 0.63], [10.99, 6.43, 9.16], [9.8, 1.23, 3.5], [0.12, 0.64, 6.17]]}}, "density": {"method": "The volume that VASP's r²SCAN+rVV10 gave after the learned potential's quench.", "known_error": "It was 4% from the measured density (root mean square) in 45 oxide glasses and dense films.", "g_per_cm3": 5.79}, "thermal_conductivity": {"method": "Calculated by the harmonic theory of Allen and Feldman, in r²SCAN+rVV10 without spin, by our plane-wave PAW DFT code. That relaxed the cell's atoms again at its volume, to 0.003 eV/Å, and found its force constants by perturbation theory, at 500 eV and Γ. They were interpolated to 4×4×4 wavevectors, with the long-ranged forces of the Born charges. A mode's diffusivity sums its couplings to the others by the heat flux, and we gave that sum's delta function a Gaussian's standard deviation of 1.1 meV, which is four spacings of the lower half of the modes. The modes have Bose–Einstein statistics, and the structure is frozen at every temperature. Anharmonicity, the long free paths of sound waves, any electrons' heat and a film's interfaces are left out.", "known_error": "It usually reads low, and it failed its check on films. For about 55 bulk oxide glasses at room temperature, it gave a median 0.8 of the measured value, and 0.65 to 1.1 for eight in ten. About a quarter of those were measured as diffusivities, which we multiplied by our own heat capacities. For 19 oxide and nitride films the median was 0.8 too, but that range was 0.5 to 1.6, and it predicted the changes between one laboratory's films no better than assuming none. In–Zn and In–Ga–Zn oxides read 0.45 to 0.75, and no oxide of Hf or Zr could be checked. Other temperatures are nearly unchecked, and the cold values can be much lower still, as Si₃N₄'s was at 100 K.", "at_300_k_w_per_m_k": 0.64, "along_x_y_and_z_at_300_k_w_per_m_k": [0.635, 0.648, 0.636], "by_temperature_w_per_m_k": {"100 K": 0.349, "150 K": 0.459, "200 K": 0.537, "250 K": 0.595, "300 K": 0.64, "400 K": 0.699, "500 K": 0.735, "600 K": 0.757}}, "dielectric_response": {"method": "Perturbation theory in r²SCAN+rVV10 by our DFT code, on a shifted 2×2×2 mesh, with the ions' part from the harmonic modes at Γ. One soft mode can dominate that part in a cell.", "known_error": "These weren't themselves checked against measurements. In 356 oxide cells both constants were a median 2% above those of a method in VASP, whose static constant erred by about 25% against measured oxides. That one was 1.6 to 1.8 times too high for five of nine films with much La or Zr, and only 0.4 to 0.6 of the four highest measured constants, those of Nb₂O₅, SrTa₂O₆, LaLuO₃ and a bismuth borate.", "electronic_dielectric_constant": 3.84, "static_dielectric_constant": 16.6, "mean_born_charges_e": {"Ge": 3.92, "Hf": 5.1, "Nb": 5.93, "O": -2.28, "Ta": 5.78}}, "run_times": ["r²SCAN+rVV10 relaxation, perturbation theory with a field and Allen–Feldman sums in our DFT code (101 atoms): 781 s on 16 vCPUs (AMD EPYC)."]}